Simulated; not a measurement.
{"material": "Pd(001) on C-ended W₂C(110) (ζ-Fe₂N structure)", "family": "metal films on conducting carbides and nitrides", "design": {"metal": "Pd(001)", "substrate": "W2C(110):C"}, "interface": "Pd(001) on C-ended W₂C(110) (ζ-Fe₂N structure)", "metal_structure": "fcc", "model": "A clean film on a clean face, at 0 K. It is strained to a common cell with at least six of its atoms to a layer, and never to a smaller one or a multiple of that, even where the two lattices match, so it usually meets the face at many different sites. The work of adhesion is the work to part them, or twice the metal's surface energy if that is less. The contact angle follows from it by the Young–Dupré equation.", "method": "r²SCAN+rVV10 with PAW at 450 eV, in the DFT code. The learned potential PET-MAD searched for the face's reconstruction and the film's placing, and DFT relaxed the lowest that it found, with the ceramic's lower half held and the film's outer layers rigid. There is no dipole correction. Each material's crystal and surface energy, and an insulator's band edges, were calculated once beforehand, and aren't among this design's timed runs.", "check_against_measurements": {"summary": "The work of adhesion was compared with published wetting, mostly read at second hand (Samsonov 1980, Xiao 1996, Nicholas 1998, Frage 2002, and others). Nearly all is of liquid drops, whose works were divided by 0.78, the median ratio of the liquids' measured tensions to the calculated surface energies. Only six pairs on these crystals were scored, too few for a verdict. Changes between Ag, Cu, Co and Ni on TiN were 0.89 J/m² off, against 1.68 for predicting none. The one change of substrate was 2.7 J/m² off, against a single doubtful angle for Co on ZrN, so the least change is supported only for a change of metal. On TiN and TiC, Ag, Cu, Co and Sn came out 0.5 to 1.2 J/m² too high. Pairs that reacted in the laboratory or were disputed were left out, though some are allowed here, such as Co on TiC. The angle was not scored, and the height is unchecked. Those six are all on the rock salt structure. Two that were found later, Cu on Mo₂C and Ag on Ti₂SnC, were missed by 0.1 and 0.2 J/m². The second was calculated to wet fully, so its value is just twice silver's surface energy. The other structures are unchecked, as are films of Sb, Bi and compounds.", "properties": {"work of adhesion": {"bar": "missed, with an error in a change of 1.30 J/m² where at most 0.45 was allowed, on 4 independent changes where 8 were needed", "least_change_taken_as_resolved": "1.5 J/m²"}}}, "warnings": ["This face's ending names its highest atoms, or an ionic crystal's highest cation, which needn't make up its whole outer plane."], "work_of_adhesion_J_per_m2": 3.5, "work_to_part_J_per_m2": 3.5, "work_to_part_before_sides_relax_J_per_m2": 3.96, "work_to_part_by_PET_MAD_J_per_m2": 2.87, "given_back_as_sides_relax_J_per_m2": {"film": 0.25, "ceramic": 0.21}, "contact_angle_degrees": 48, "metal_surface_energy_J_per_m2": 2.1, "ceramic_surface_energy_mean_of_both_faces_J_per_m2": 3.34, "first_layer_above_highest_ceramic_atom_angstrom": 1.73, "first_layer_to_nearest_ceramic_atom": {"Pd–W": {"least_angstrom": 2.46, "mean_angstrom": 2.65, "film_atoms": 16, "film_atoms_near_the_least": 13, "near_means_within_angstrom": 0.35}, "Pd–C": {"least_angstrom": 2.09, "mean_angstrom": 2.44, "film_atoms": 16, "film_atoms_near_the_least": 10, "near_means_within_angstrom": 0.35}}, "in_the_top_angstrom_of_a_cell_of_the_bare_face": "4 C and 2 W", "area_angstrom2": 119.7, "film_principal_strains": [0.0012, -0.0134], "angle_as_laid_between_film_shortest_in_plane_bond_and_face_shortest_repeat_degrees": 44.6, "k_mesh": [3, 2, 1], "crystals": ["W₂C is indexed in Pbcn, with a = 4.710 Å, b = 6.064 Å, c = 5.195 Å, as DFT relaxed it. It started from the Materials Project's entry mp-2034, which PET-MAD relaxed first."], "structure_relaxed_by_PET_MAD": {"cell_angstrom": [[7.679, 0.0, 0.0], [0.0, 15.585, 0.0], [0.0, 0.0, 29.067]], "elements": ["W", "W", "W", "W", "W", "W", "C", "C", "C", "C", "C", "C", "C", "C", "C", "C", "C", "C", "W", "W", "W", "W", "W", "W", "W", "W", "W", "W", "W", "W", "W", "W", "W", "W", "W", "W", "W", "W", "W", "W", "W", "W", "C", "C", "C", "C", "C", "C", "C", "C", "C", "C", "C", "C", "W", "W", "W", "W", "W", "W", "W", "W", "W", "W", "W", "W", "W", "W", "W", "W", "W", "W", "W", "W", "W", "W", "W", "W", "C", "C", "C", "C", "C", "C", "C", "C", "C", "C", "C", "C", "W", "W", "W", "W", "W", "W", "W", "W", "W", "W", "W", "W", "W", "W", "W", "W", "W", "W", "Pd", "Pd", "Pd", "Pd", "Pd", "Pd", "Pd", "Pd", "Pd", "Pd", "Pd", "Pd", "Pd", "Pd", "Pd", "Pd", "Pd", "Pd", "Pd", "Pd", "Pd", "Pd", "Pd", "Pd", "Pd", "Pd", "Pd", "Pd", "Pd", "Pd", "Pd", "Pd", "Pd", "Pd", "Pd", "Pd", "Pd", "Pd", "Pd", "Pd", "Pd", "Pd", "Pd", "Pd", "Pd", "Pd", "Pd", "Pd", "Pd", "Pd", "Pd", "Pd", "Pd", "Pd", "Pd", "Pd", "Pd", "Pd", "Pd", "Pd", "Pd", "Pd", "Pd", "Pd"], "positions_angstrom": [[2.987, 8.274, 15.536], [2.877, 3.05, 15.53], [2.906, 13.463, 15.55], [6.832, 9.946, 15.555], [6.773, 4.706, 15.552], [6.704, 15.104, 15.528], [1.088, 9.177, 15.693], [0.995, 3.901, 15.807], [1.004, 14.342, 15.718], [4.922, 9.047, 15.743], [4.873, 3.811, 15.787], [4.832, 14.234, 15.81], [3.695, 6.461, 14.877], [3.666, 1.275, 14.816], [3.68, 11.66, 14.906], [7.545, 6.559, 15.005], [7.501, 1.297, 14.819], [7.523, 11.725, 14.814], [1.756, 5.645, 14.724], [1.734, 0.458, 14.708], [1.754, 10.874, 14.675], [5.608, 7.324, 14.723], [5.577, 2.125, 14.733], [5.589, 12.539, 14.677], [4.414, 10.002, 13.862], [4.391, 4.77, 13.919], [4.374, 15.176, 13.869], [0.572, 8.18, 13.877], [0.53, 2.992, 13.872], [0.543, 13.407, 13.866], [3.221, 7.373, 12.915], [3.219, 2.188, 12.896], [3.226, 12.586, 12.899], [7.075, 5.608, 12.941], [7.042, 0.408, 12.893], [7.044, 10.797, 12.891], [2.028, 9.986, 12.031], [2.028, 4.789, 12.037], [2.021, 15.18, 12.013], [5.87, 8.185, 12.049], [5.864, 3.008, 12.026], [5.863, 13.397, 12.017], [3.959, 9.104, 11.982], [3.96, 3.921, 11.99], [3.954, 14.308, 11.969], [0.121, 9.068, 11.98], [0.116, 3.889, 11.983], [0.116, 14.27, 11.965], [6.633, 6.489, 11.056], [6.626, 1.306, 11.033], [6.628, 11.691, 11.032], [2.794, 6.491, 11.042], [2.785, 1.3, 11.032], [2.79, 11.688, 11.039], [4.712, 5.624, 11.042], [4.703, 0.436, 11.032], [4.702, 10.821, 11.033], [0.866, 7.355, 11.034], [0.862, 2.173, 11.029], [0.868, 12.556, 11.02], [7.377, 9.969, 10.085], [7.377, 4.774, 10.085], [7.377, 15.164, 10.085], [3.537, 8.214, 10.085], [3.537, 3.019, 10.085], [3.537, 13.409, 10.085], [6.082, 7.358, 9.182], [6.082, 2.163, 9.182], [6.082, 12.553, 9.182], [2.242, 5.629, 9.183], [2.242, 0.434, 9.183], [2.242, 10.824, 9.183], [4.942, 10.064, 8.243], [4.942, 4.869, 8.243], [4.942, 15.259, 8.243], [1.103, 8.118, 8.242], [1.103, 2.923, 8.242], [1.103, 13.314, 8.242], [6.859, 9.105, 8.284], [6.859, 3.91, 8.284], [6.859, 14.3, 8.284], [3.019, 9.078, 8.284], [3.019, 3.883, 8.284], [3.019, 14.273, 8.284], [3.2, 6.332, 5.502], [3.2, 1.137, 5.502], [3.2, 11.528, 5.502], [7.039, 6.655, 5.5], [7.039, 1.46, 5.5], [7.039, 11.85, 5.5], [0.01, 5.623, 7.279], [0.01, 0.428, 7.279], [0.01, 10.818, 7.279], [3.85, 7.365, 7.279], [3.85, 2.17, 7.279], [3.85, 12.56, 7.279], [2.428, 9.919, 6.526], [2.428, 4.724, 6.526], [2.428, 15.114, 6.526], [6.268, 8.265, 6.526], [6.268, 3.07, 6.526], [6.268, 13.46, 6.526], [1.415, 7.319, 5.757], [1.415, 2.124, 5.757], [1.415, 12.514, 5.757], [5.256, 5.668, 5.756], [5.256, 0.473, 5.756], [5.256, 10.864, 5.756], [9.757, 4.862, 17.482], [7.678, 3.081, 17.578], [9.474, 9.016, 17.67], [7.813, 6.784, 17.259], [5.688, 5.131, 17.754], [11.816, 2.992, 17.709], [9.717, 12.622, 17.737], [7.625, 10.922, 17.74], [5.81, 8.689, 17.621], [11.396, 6.967, 17.644], [9.723, 16.822, 17.478], [8.027, 14.706, 17.682], [5.859, 12.957, 17.428], [11.706, 10.782, 16.951], [5.958, 16.603, 17.551], [11.543, 14.832, 17.637], [11.513, 5.011, 19.674], [9.668, 3.042, 19.616], [11.533, 8.905, 19.592], [9.573, 6.951, 19.596], [7.763, 5.016, 19.603], [5.888, 3.041, 19.682], [11.633, 12.786, 19.61], [9.669, 10.827, 19.679], [7.67, 8.884, 19.649], [5.809, 6.949, 19.66], [11.612, 16.699, 19.627], [9.729, 14.75, 19.68], [7.712, 12.802, 19.659], [5.723, 10.842, 19.571], [7.798, 16.69, 19.603], [5.858, 14.761, 19.618], [9.658, 5.001, 21.621], [7.738, 3.053, 21.621], [9.658, 8.897, 21.621], [7.738, 6.949, 21.621], [5.819, 5.001, 21.621], [11.578, 3.053, 21.621], [9.658, 12.794, 21.621], [7.738, 10.846, 21.621], [5.819, 8.897, 21.621], [11.578, 6.949, 21.621], [9.658, 16.69, 21.621], [7.738, 14.742, 21.621], [5.819, 12.794, 21.621], [11.578, 10.846, 21.621], [5.819, 16.69, 21.621], [11.578, 14.742, 21.621], [11.578, 5.001, 23.567], [9.658, 3.053, 23.567], [11.578, 8.897, 23.567], [9.658, 6.949, 23.567], [7.738, 5.001, 23.567], [5.819, 3.053, 23.567], [11.578, 12.794, 23.567], [9.658, 10.846, 23.567], [7.738, 8.897, 23.567], [5.819, 6.949, 23.567], [11.578, 16.69, 23.567], [9.658, 14.742, 23.567], [7.738, 12.794, 23.567], [5.819, 10.846, 23.567], [7.738, 16.69, 23.567], [5.819, 14.742, 23.567]]}, "structure_relaxed_by_DFT": {"cell_angstrom": [[7.679, 0.0, 0.0], [0.0, 15.585, 0.0], [0.0, 0.0, 29.067]], "elements": ["W", "W", "W", "W", "W", "W", "C", "C", "C", "C", "C", "C", "C", "C", "C", "C", "C", "C", "W", "W", "W", "W", "W", "W", "W", "W", "W", "W", "W", "W", "W", "W", "W", "W", "W", "W", "W", "W", "W", "W", "W", "W", "C", "C", "C", "C", "C", "C", "C", "C", "C", "C", "C", "C", "W", "W", "W", "W", "W", "W", "W", "W", "W", "W", "W", "W", "W", "W", "W", "W", "W", "W", "W", "W", "W", "W", "W", "W", "C", "C", "C", "C", "C", "C", "C", "C", "C", "C", "C", "C", "W", "W", "W", "W", "W", "W", "W", "W", "W", "W", "W", "W", "W", "W", "W", "W", "W", "W", "Pd", "Pd", "Pd", "Pd", "Pd", "Pd", "Pd", "Pd", "Pd", "Pd", "Pd", "Pd", "Pd", "Pd", "Pd", "Pd", "Pd", "Pd", "Pd", "Pd", "Pd", "Pd", "Pd", "Pd", "Pd", "Pd", "Pd", "Pd", "Pd", "Pd", "Pd", "Pd", "Pd", "Pd", "Pd", "Pd", "Pd", "Pd", "Pd", "Pd", "Pd", "Pd", "Pd", "Pd", "Pd", "Pd", "Pd", "Pd", "Pd", "Pd", "Pd", "Pd", "Pd", "Pd", "Pd", "Pd", "Pd", "Pd", "Pd", "Pd", "Pd", "Pd", "Pd", "Pd"], "positions_angstrom": [[3.008, 8.261, 15.528], [2.892, 3.047, 15.512], [2.921, 13.454, 15.56], [6.852, 9.944, 15.552], [6.791, 4.71, 15.56], [6.717, 15.107, 15.505], [1.097, 9.171, 15.669], [1.026, 3.938, 15.777], [1.032, 14.368, 15.697], [4.942, 9.034, 15.692], [4.89, 3.79, 15.74], [4.864, 14.196, 15.772], [3.712, 6.454, 14.865], [3.664, 1.262, 14.81], [3.687, 11.676, 14.862], [7.543, 6.531, 14.938], [7.5, 1.309, 14.812], [7.542, 11.728, 14.827], [1.756, 5.65, 14.67], [1.716, 0.469, 14.679], [1.748, 10.858, 14.646], [5.601, 7.334, 14.661], [5.553, 2.112, 14.699], [5.593, 12.529, 14.635], [4.431, 10.006, 13.83], [4.417, 4.786, 13.862], [4.39, 15.178, 13.835], [0.598, 8.166, 13.838], [0.548, 2.991, 13.842], [0.573, 13.387, 13.834], [3.26, 7.367, 12.894], [3.247, 2.176, 12.878], [3.247, 12.576, 12.881], [7.096, 5.616, 12.907], [7.078, 0.415, 12.874], [7.096, 10.807, 12.877], [2.04, 9.979, 12.0], [2.037, 4.776, 11.988], [2.035, 15.168, 11.984], [5.88, 8.206, 12.002], [5.876, 3.012, 12.001], [5.877, 13.406, 11.972], [3.965, 9.108, 11.959], [3.964, 3.915, 11.964], [3.961, 14.305, 11.949], [0.13, 9.066, 11.959], [0.121, 3.882, 11.959], [0.12, 14.267, 11.95], [6.64, 6.49, 11.042], [6.635, 1.305, 11.023], [6.637, 11.687, 11.028], [2.8, 6.491, 11.036], [2.794, 1.296, 11.024], [2.8, 11.688, 11.031], [4.715, 5.628, 11.034], [4.714, 0.439, 11.033], [4.715, 10.824, 11.029], [0.877, 7.353, 11.03], [0.873, 2.162, 11.034], [0.875, 12.55, 11.025], [7.377, 9.969, 10.085], [7.377, 4.774, 10.085], [7.377, 15.164, 10.085], [3.537, 8.214, 10.085], [3.537, 3.019, 10.085], [3.537, 13.409, 10.085], [6.082, 7.358, 9.182], [6.082, 2.163, 9.182], [6.082, 12.553, 9.182], [2.242, 5.629, 9.183], [2.242, 0.434, 9.183], [2.242, 10.824, 9.183], [4.942, 10.064, 8.243], [4.942, 4.869, 8.243], [4.942, 15.259, 8.243], [1.103, 8.118, 8.242], [1.103, 2.923, 8.242], [1.103, 13.314, 8.242], [6.859, 9.105, 8.284], [6.859, 3.91, 8.284], [6.859, 14.3, 8.284], [3.019, 9.078, 8.284], [3.019, 3.883, 8.284], [3.019, 14.273, 8.284], [3.2, 6.332, 5.502], [3.2, 1.137, 5.502], [3.2, 11.528, 5.502], [7.039, 6.655, 5.5], [7.039, 1.46, 5.5], [7.039, 11.85, 5.5], [0.01, 5.623, 7.279], [0.01, 0.428, 7.279], [0.01, 10.818, 7.279], [3.85, 7.365, 7.279], [3.85, 2.17, 7.279], [3.85, 12.56, 7.279], [2.428, 9.919, 6.526], [2.428, 4.724, 6.526], [2.428, 15.114, 6.526], [6.268, 8.265, 6.526], [6.268, 3.07, 6.526], [6.268, 13.46, 6.526], [1.415, 7.319, 5.757], [1.415, 2.124, 5.757], [1.415, 12.514, 5.757], [5.256, 5.668, 5.756], [5.256, 0.473, 5.756], [5.256, 10.864, 5.756], [9.71, 4.956, 17.411], [7.757, 3.04, 17.51], [9.495, 9.0, 17.635], [7.705, 6.855, 17.185], [5.722, 5.067, 17.748], [11.758, 3.012, 17.693], [9.704, 12.681, 17.73], [7.664, 10.926, 17.715], [5.766, 8.757, 17.594], [11.454, 6.951, 17.605], [9.751, 16.757, 17.408], [7.974, 14.73, 17.655], [5.826, 12.896, 17.372], [11.603, 10.788, 16.867], [5.95, 16.672, 17.483], [11.609, 14.849, 17.586], [11.503, 5.014, 19.619], [9.674, 3.048, 19.538], [11.539, 8.908, 19.552], [9.577, 6.948, 19.52], [7.774, 5.017, 19.538], [5.897, 3.04, 19.622], [11.638, 12.791, 19.553], [9.689, 10.835, 19.623], [7.679, 8.884, 19.594], [5.826, 6.954, 19.596], [11.619, 16.7, 19.579], [9.731, 14.768, 19.619], [7.694, 12.811, 19.609], [5.72, 10.856, 19.497], [7.798, 16.712, 19.548], [5.863, 14.767, 19.546], [9.665, 5.007, 21.545], [7.745, 3.059, 21.545], [9.665, 8.903, 21.545], [7.745, 6.955, 21.545], [5.825, 5.007, 21.545], [11.584, 3.059, 21.545], [9.665, 12.8, 21.545], [7.745, 10.851, 21.545], [5.825, 8.903, 21.545], [11.584, 6.955, 21.545], [9.665, 16.696, 21.545], [7.745, 14.748, 21.545], [5.825, 12.8, 21.545], [11.584, 10.851, 21.545], [5.825, 16.696, 21.545], [11.584, 14.748, 21.545], [11.584, 5.007, 23.491], [9.665, 3.059, 23.491], [11.584, 8.903, 23.491], [9.665, 6.955, 23.491], [7.745, 5.007, 23.491], [5.825, 3.059, 23.491], [11.584, 12.8, 23.491], [9.665, 10.851, 23.491], [7.745, 8.903, 23.491], [5.825, 6.955, 23.491], [11.584, 16.696, 23.491], [9.665, 14.748, 23.491], [7.745, 12.8, 23.491], [5.825, 10.851, 23.491], [7.745, 16.696, 23.491], [5.825, 14.748, 23.491]]}, "run_times": ["search of a film's placings with PET-MAD (172 atoms): 132 s on 16 vCPUs (AMD EPYC).", "r²SCAN+rVV10 relaxation of a slab, 5 runs (64 to 172 atoms): 73 to 848 s each on 16 vCPUs (AMD EPYC, Intel Xeon)."]}